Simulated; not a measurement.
{"formula": "Sr2Zr7O16", "space_group": "R-3", "property": "Seebeck coefficient against doping and temperature", "of": {"carriers": "electrons"}, "method": {"name": "Boltzmann equation at a constant relaxation time, on HSE06's bands with spin–orbit coupling, as our own script fitted them to its levels and r²SCAN's", "program": "The DFT code and BoltzTraP2 26.3.1", "known_error": "In our only tests with gaps over 1 eV in r²SCAN, on three oxides and TiCoSb, whose gaps reach 2.2 eV, it fell short of all 14 measured coefficients, typically by a third. Our checks add no k-points between the lines that a note describes, so a value can occasionally be off by several times what they show, above all where many bands cross near an edge, as in a supercell."}, "notes": ["Each mass is that of one parabolic band with as many electrons and the same conductivity or Seebeck coefficient.", "The values without an axis are for grains of all orientations side by side.", "While one sign of carrier conducts, the coefficient depends on how the relaxation time changes with energy, and not on its length. The second set of values has scattering in proportion to the density of states, which in doped crystals missed measurements by more, nearly always falling short, and sometimes had the wrong sign.", "Doping only moves the Fermi level in the static crystal's bands, which is crude at 10²¹ per cm³. Phonon drag and polarons are left out, and whether the crystal can be so doped or so heated isn't calculated.", "The remaining notes are on the crystal's structure and ground state.", "The gap in r²SCAN is typically 20 to 30% too narrow, by our tests."], "caution": "Some of these results are doubtful; see the notes after them.", "structure": {"cell": {"a": 6.417, "c": 26.833}, "sites": [["Sr", "6c", 0, 0, 0.3335], ["Zr", "3a", 0, 0, 0], ["Zr", "18f", 0.0015, 0.3715, 0.885], ["O", "6c", 0, 0, 0.2367], ["O", "6c", 0, 0, 0.4283], ["O", "18f", 0.0057, 0.2802, 0.9577], ["O", "18f", 0.0135, 0.2898, 0.1367]], "relaxed_in": "r²SCAN", "starting_structure": "a calculated one from the Materials Project"}, "values": {"net_doping_per_cm3": [1e+18, 1e+19, 1e+20, 1e+21], "seebeck_coefficient_microvolt_per_K": {"300 K": [-741, -543, -344, -148], "600 K": [-802, -604, -406, -209], "900 K": [-836, -637, -439, -241]}, "seebeck_coefficient_with_scattering_by_density_of_states_microvolt_per_K": {"300 K": [-723, -524, -326, -129], "600 K": [-790, -592, -393, -199], "900 K": [-828, -630, -431, -235]}, "seebeck_coefficient_by_axis_microvolt_per_K": {"a": {"300 K": [-765, -566, -368, -173], "600 K": [-824, -625, -427, -228], "900 K": [-849, -651, -452, -253]}, "c": {"300 K": [-728, -530, -331, -132], "600 K": [-787, -589, -390, -194], "900 K": [-824, -626, -427, -230]}}, "conductivity_over_relaxation_time_1e18_per_ohm_m_s": {"300 K": [0.0093, 0.093, 0.92, 8.4], "600 K": [0.0071, 0.071, 0.71, 6.6], "900 K": [0.0059, 0.059, 0.59, 5.6]}, "conductivity_over_relaxation_time_by_axis_1e18_per_ohm_m_s": {"a": {"300 K": [0.0048, 0.048, 0.48, 4.8], "600 K": [0.0045, 0.045, 0.45, 4.4], "900 K": [0.004, 0.04, 0.4, 3.9]}, "c": {"300 K": [0.018, 0.18, 1.8, 16], "600 K": [0.012, 0.12, 1.2, 11], "900 K": [0.0096, 0.096, 0.95, 8.9]}}, "fermi_level_above_the_conduction_band_bottom_eV": {"300 K": [-0.17, -0.11, -0.05, 0.02], "600 K": [-0.39, -0.27, -0.15, -0.02], "900 K": [-0.62, -0.44, -0.26, -0.07]}, "conductivity_mass_in_electron_masses": {"300 K": [3.0, 3.0, 3.1, 3.3], "600 K": [4.0, 4.0, 4.0, 4.3], "900 K": [4.8, 4.8, 4.8, 5.0]}, "seebeck_mass_in_electron_masses": {"300 K": [6.8, 6.8, 6.7, 6.0], "600 K": [5.5, 5.5, 5.4, 5.2], "900 K": [4.7, 4.7, 4.7, 4.5]}, "highest_power_factor_over_relaxation_time_1e10_W_per_m_K2_s": {"300 K": 19, "600 K": 29, "900 K": 33}, "doping_at_that_power_factor_per_cm3": {"300 K": 7e+20, "600 K": 1e+21, "900 K": 1e+21}, "seebeck_coefficient_at_that_power_factor_microvolt_per_K": {"300 K": -183, "600 K": -209, "900 K": -241}, "gap_of_these_bands_eV": 5.67}, "ground_state": {"method": "r²SCAN", "program": "dft", "energy_above_hull_meV_per_atom": 0, "magnetic_order": "none"}, "notes_on_the_results": {"notes": ["The bands are r²SCAN's, corrected by a fit to HSE06's own levels at 34 k-points. Near the edges the fit misses a point that is left out of it by about 4 meV, on average.", "The bands have a gap of 5.67 eV, against a gap of 4.59 eV in r²SCAN with spin–orbit coupling.", "Within 0.3 eV of their bottom, the conduction bands have minima at the zone-boundary point k = (0, 0.5, 1) (3 valleys), at a point near k = (0.29, −0.04, 1.33) (6 valleys, 0.17 eV higher), at the zone-boundary point k = (0, 0, 1.5) (one valley, 0.28 eV higher) and at the zone-boundary point k = (0, 0, 1.5) (one valley, 0.30 eV higher). Here k is in the reciprocal axes of the conventional cell. Valleys with a barrier of under 15 meV between them count as one. Where two bands cross, the interpolation can make the crossing look like a valley.", "The sums count the calculated bands' states within 1.2 eV of the band edges, with BoltzTraP2's limit on the Fermi function's argument (fd._FD_XMAX) set to 60. For the second set, our script finds the mean squared velocity at each energy in bins of 0.005 meV, on up to eight randomly shifted k-meshes.", "BoltzTraP2 interpolated the bands from 594 k-points that symmetry leaves distinct, and misses further points near the edges by about 2 meV. The crystal's lattice planes lie up to 8.9 Å apart, so each k-point near a band edge was put on a line of 16 across the zone, at right angles to those planes. As a check, the sums were repeated with lines of half as many, and with a Fourier series that is smoother from one line to the next, each time with other random shifts. That changes the given tables of Seebeck coefficients and conductivities by 3% or less, with a coefficient's size taken as at least 86 μV/K and at most 500.", "The highest power factor is sought among the dopings of 10¹⁷ to 10²¹ per cm³ that give the coefficient the carriers' own sign, and leave the Fermi level within 0.5 eV of the gap. At 600 and 900 K it is still rising at one of those limits."]}, "run_times": {"this_property": ["r²SCAN+SOC single point with band energies, 14 runs (25 atoms, 32 k-points): from 16 s (bands at 4 k-points) to 4.9 min (bands at 63 k-points) on 16 vCPUs, summing to 19 min.", "Gaussian-process model of a hybrid's correction to the bands, 3 runs: 2 to 4 s each on 4 vCPUs (AMD EPYC), summing to 9 s.", "HSE06+SOC single point with band energies, 4 runs (25 atoms, 16 k-points, light settings): from 1.9 min to 2.3 min (both of those: bands at 9 k-points) on 32 vCPUs (AMD EPYC), summing to 8.1 min.", "BoltzTraP2, band interpolation and Boltzmann transport, 3 runs (25 atoms, 25 bands): from 54 s (594 irreducible k-points) to 56 s (354 irreducible k-points) on 4 vCPUs (Intel Xeon), summing to 2.8 min.", "BoltzTraP2, band interpolation and search for valleys (25 atoms, 25 bands, 159 irreducible k-points): 3 s on 4 vCPUs (Intel Xeon).", "Together these used 9.6 vCPU-hours."]}}